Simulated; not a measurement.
{"formula": "RbZnScCl6", "space_group": "P-31c", "property": "Bader charges", "method": {"name": "r²SCAN+rVV10, with Bader's analysis of the density", "program": "our DFT code", "known_error": "In our tests on over 100 crystals, our DFT code's and VASP's mean charges of an element differed by 0.01 e in the median, and by about 0.3 e at most, in perchlorates, where our DFT code's match a calculation with all the electrons."}, "notes": ["A Bader charge is not an oxidation state: in a salt it's usually smaller, and in an alloy it also counts how the atoms share the space.", "Our own script averages the atoms' charges, and gives any maximum of the density on a bond between two like atoms of a non-metal or metalloid to those atoms.", "The remaining notes are on the crystal's structure and ground state.", "The gap of a halide in r²SCAN+rVV10 is typically 25 to 35% too narrow, by our tests."], "structure": {"cell": {"a": 6.407, "c": 14.458}, "sites": [["Rb", "2b", 0, 0, 0], ["Zn", "2c", "1/3", "2/3", 0.25], ["Sc", "2d", "2/3", "1/3", 0.25], ["Cl", "12i", 0.0037, 0.3722, 0.1519]], "relaxed_in": "r²SCAN+rVV10", "starting_structure": "a calculated one from the Alexandria database"}, "values": {"mean_charges_e": {"Rb": 0.89, "Zn": 1.24, "Sc": 2.03, "Cl": -0.69}, "mean_basin_volumes_Å3": {"Rb": 28.5, "Zn": 10.3, "Sc": 9.6, "Cl": 31.6}}, "ground_state": {"method": "r²SCAN+rVV10", "program": "our DFT code", "energy_above_hull_meV_per_atom": 32, "magnetic_order": "none"}, "notes_on_the_results": {"notes": ["The basins leave out 7% of the cell, where the density is under 0.001 electrons per bohr³."]}, "run_times": {"this_property": ["Our DFT code, r²SCAN+rVV10 single point with Bader charges (18 atoms, 108 k-points): 19 s on 16 vCPUs (Intel Xeon)."]}}